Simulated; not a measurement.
{"formula": "BaCa2PtO5", "space_group": "Immm", "property": "Bader charges", "method": {"name": "r²SCAN, with Bader's analysis of the density", "program": "our DFT code", "known_error": "In our tests on over 100 crystals, our DFT code's and VASP's mean charges of an element differed by 0.01 e in the median, and by about 0.3 e at most, in perchlorates, where our DFT code's match a calculation with all the electrons."}, "notes": ["Sites are numbered by element in the order of the structure's list, and are given only where an element's atoms differ by 0.05 e or more.", "A Bader charge is not an oxidation state: in a salt it's usually smaller, and in an alloy it also counts how the atoms share the space.", "Our own script averages the atoms' charges, and gives any maximum of the density on a bond between two like atoms of a non-metal or metalloid to those atoms.", "The values leave out spin–orbit coupling."], "caution": "The crystal's structure or ground state is in some doubt; see the notes after the results.", "values": {"mean_charges_e": {"Ba": 1.56, "Ca": 1.57, "Pt": 1.58, "O": -1.25}, "charges_of_unlike_sites_e": {"O1": -1.17, "O2": -1.27}, "mean_basin_volumes_Å3": {"Ba": 23.4, "Ca": 11.8, "Pt": 11.7, "O": 13.6}}, "structure": {"cell": {"a": 3.919, "b": 5.79, "c": 11.159}, "sites": [["Ba", "2a", 0, 0, 0], ["Ca", "4j", 0.5, 0, 0.2876], ["Pt", "2c", 0.5, 0.5, 0], ["O", "2d", 0.5, 0, 0.5], ["O", "8l", 0, 0.2346, 0.3639]], "relaxed_in": "r²SCAN", "starting_structure": "a calculated one from the Alexandria database"}, "ground_state": {"method": "r²SCAN", "program": "our DFT code", "energy_above_hull_meV_per_atom": 33, "magnetic_order": "none"}, "notes_on_the_results": {"notes": ["The remaining notes are on the crystal's structure and ground state.", "In r²SCAN, a gap as narrow as this crystal's is often half the real one, or less."]}, "run_times": {"this_property": ["Our DFT code, r²SCAN single point with Bader charges (9 atoms, 320 k-points): 13 s on 4 vCPUs (AMD EPYC)."]}}